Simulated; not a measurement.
{"formula": "CrAs", "space_group": "P6_3/mmc", "property": "the elastic constants, and the bulk, shear and Young's moduli", "method": {"name": "small strains, starting from the crystal as relaxed in r²SCAN+D4", "program": "our DFT code", "run_in": "r²SCAN+D4", "as_run": ["Our DFT code strained the relaxed crystal, in r²SCAN+D4."], "in_general": "The cell is strained slightly along each independent direction, its atoms are relaxed, and the elastic constants are read from the stresses, in the ground state's own method and magnetic order. The moduli are Hill's means for a dense polycrystal at 0 K. They say how a perfect crystal gives at first, and nothing of when it yields or breaks. Our DFT code, VASP or ABINIT gives the forces and stresses, and our own scripts fit the constants to them. Outside our DFT code they also relax the atoms, and they correct VASP's stress for its cutoff."}, "notes": ["Our DFT code strained the relaxed crystal, in r²SCAN+D4."], "values": {"bulk_modulus_in_GPa": 107, "shear_modulus_in_GPa": 70, "Young's_modulus_in_GPa": 172}, "structure": {"cell": {"a": 3.742, "c": 5.425}, "sites": [["Cr", "2a", 0, 0, 0], ["As", "2c", "1/3", "2/3", 0.25]], "relaxed_in": "r²SCAN+D4", "starting_structure": "a measured one from the Crystallography Open Database"}, "notes_on_the_results": {"notes": ["Elastic constants in GPa (atoms relaxed under strains of about 2%, x along a and y in the plane of a and b, averaged over magnetic domains): C₁₁ = 188, C₁₂ = 74.1, C₁₃ = 73.4, C₃₃ = 153, C₄₄ = 105.", "A polycrystal, by Hill's mean: bulk modulus 107 GPa, shear modulus 69.6 GPa, Young's modulus 172 GPa, Poisson's ratio 0.23.", "A scan of these strained cells with the program dftd4 found no sharp step in D4."]}, "run_times": {"this_calculation": ["Our DFT code, r²SCAN+D4 relaxation in a fixed cell for the elastic constants, 7 runs (8 atoms, 2,574 k-points, spin-polarised): from 2.1 min (1 step) to 16 min (3 steps) on 16 vCPUs, summing to 72 min.", "dftd4, D4 dispersion coefficients under strain (8 atoms): 1 s on 4 vCPUs (AMD EPYC).", "Together these used 19 vCPU-hours."]}}